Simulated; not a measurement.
{"formula": "Ti4AuC2P", "space_group": "P-6m2", "property": "orbital make-up of the electronic states", "method": {"name": "r²SCAN, with Löwdin's projections of the states", "program": "our DFT code", "known_error": "In our tests on 61 crystals, our DFT code and VASP agreed within 0.05 eV on a centre and 1 point on a share nine times in ten, but another choice of orbitals often changes a share by 10 to 60% of itself, and typically moves a centre by 0.1 eV, or by 0.3 for an early metal's d and 0.7 for a metal's p."}, "notes": ["Our DFT code projects the states on free atoms' orbitals, made orthogonal by Löwdin's method, and our own script averages over energy, so counts and shares are approximate.", "A shell's centre is the mean energy of the middle 80% of its filled states, over all its element's atoms, and its marks are the means around their 10% and 90% points. Its count includes its share of the bonds, so a formally empty shell has one too.", "Energies are from the Fermi level, and states are counted down to −12 eV, or −17 for Ti 3d, C 2p and P 3p. A shell may have gaps between its marks, so its centre is a mean and needn't be a level. Weight in a distant band can pull a mark far out, and the centre too.", "Densities of states are of both spins, and are converged to about 5%, except beside narrow peaks and in dips. Those at the Fermi level are averaged over about 0.1 eV, so beside a steep edge they take in its tail.", "The rest of the states lies in shells that aren't named, such as most elements' outer s, or in no orbital, as between the atoms. Most metals' empty p shells aren't projected on, so their neighbours' counts and shares take in part of that weight.", "These states are calculated without spin–orbit coupling, which would split Au 5d."], "values": {"filled_shells": {"Ti 3d": {"electrons_per_atom": 2.8, "centre_eV": -2.54, "lower_mark_eV": null, "upper_mark_eV": -0.3}, "Au 5d": {"electrons_per_atom": 9.6, "centre_eV": -4.78, "lower_mark_eV": -5.8, "upper_mark_eV": -3.3}, "C 2p": {"electrons_per_atom": 3.4, "centre_eV": -3.34, "lower_mark_eV": -5.0, "upper_mark_eV": -2.4}, "P 3p": {"electrons_per_atom": 3.8, "centre_eV": -3.44, "lower_mark_eV": -5.8, "upper_mark_eV": -0.9}}, "states_at_the_fermi_level_per_eV_per_atom": 0.65, "mean_states_per_eV_per_atom_in_ranges_from_the_fermi_level": {"−1.5 to 0 eV": 0.47, "−0.3 to 0 eV": 0.61, "0 to 0.3 eV": 0.59, "0 to 1.5 eV": 0.48}, "shares_at_the_fermi_level_percent": {"Ti 3d": 74, "P 3p": 4, "C 2p": 4, "Au 5d": 3, "the rest": 15}, "states_at_the_fermi_level_per_eV_per_atom_of_its_element": {"Ti 3d": 0.96, "Au 5d": 0.14, "C 2p": 0.092, "P 3p": 0.23}}, "structure": {"cell": {"a": 3.131, "c": 12.476}, "sites": [["Ti", "2g", 0, 0, 0.3621], ["Ti", "2h", "1/3", "2/3", 0.1757], ["Au", "1a", 0, 0, 0], ["C", "2i", "2/3", "1/3", 0.2666], ["P", "1d", "1/3", "2/3", 0.5]], "relaxed_in": "r²SCAN", "starting_structure": "a calculated one from the Open Quantum Materials Database"}, "ground_state": {"method": "r²SCAN", "program": "our DFT code", "energy_above_hull_meV_per_atom": 77, "magnetic_order": "none"}, "notes_on_the_results": {"notes": ["Part of Ti 3d lies far down, among the s bands, which pull its lower mark down to −7.0 eV, so that isn't given as a value.", "Within 1.5 eV of the Fermi level the density of states, per eV and atom and averaged over about 0.1 eV, is highest (0.90) at −0.60 eV. It stays above half of that from −0.78 to +0.33 eV. Within 1.5 eV of the Fermi level it is lowest (0.20) at the lower end of that range."]}, "run_times": {"this_property": ["Our DFT code, r²SCAN single point with density of states (8 atoms, 507 k-points, 3,456-point k-mesh for the density of states): 44 s on 4 vCPUs (AMD EPYC)."]}}